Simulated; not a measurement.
{"formula": "Na3PO3S", "space_group": "R3c", "property": "relaxed structure and formation energy", "method": {"name": "r²SCAN", "program": "dft", "known_error": "On oxides and halides in our tests, it missed measured formation enthalpies by 0.07 eV per atom and volumes by 1% on average. Its competing phases and elements may have used any of our builds. Put on one zero, their energies agreed within 0.13 meV per atom in nine of ten, but about one magnetic run in fifty ended in another state."}, "notes": ["A learned potential took the relaxation's first steps, and DFT finished it. No distortion of lower symmetry was looked for, except any that an order of spins or orbitals brings, so the crystal may be unstable against one.", "The hull is built from a list of measured and predicted phases of these elements, in the same method. Most of those were relaxed by a learned potential and then loosely by DFT, which in a few left the potential's cell as it was.", "The formation energy is relative to bcc Na, black P (measured enthalpies usually start from red P or else from white P, which lies higher), O₂ molecules and orthorhombic S₈.", "Our list of phases has no other structure of this formula, so none was compared.", "The relaxed crystal is itself among the listed phases, one from the Materials Project.", "The gap in r²SCAN is typically 20 to 30% too narrow, by our tests."], "values": {"formation_energy_eV_per_atom": -2.072, "energy_above_hull_meV_per_atom": 0, "cohesive_energy_eV_per_atom": 4.33, "band_gap_eV": 4.73, "gap_is_direct": true, "least_direct_gap_eV": 4.73, "density_g_per_cm3": 2.51, "volume_Å3_per_atom": 14.88, "magnetic_order": "none", "dimensions_of_bonding": 3, "is_polar": true, "nearest_neighbours_Å": {"P–O": 1.54, "P–S": 2.09, "Na–O": 2.35}, "neighbours": {"Na": "4 O at 2.35 to 2.53 Å and 2 S at 2.92 and 2.98 Å", "P": "3 O at 1.54 Å and 1 S at 2.09 Å", "O": "1 P at 1.54 Å and 4 Na at 2.35 to 2.53 Å", "S": "1 P at 2.09 Å and 6 Na (3 at 2.92 and 3 at 2.98 Å)"}, "shortest_distances_of_other_pairs_Å": {"Na–P": 2.92, "Na–Na": 3.29}, "lowest_mixture_of_other_formulas": [{"formula": "Na3PO4", "space_group": "P-42_1c", "share_of_atoms": 0.5, "formation_energy_eV_per_atom": -2.371, "structure_is_from": "the Materials Project"}, {"formula": "Na3PO2S2", "space_group": "Pbca", "share_of_atoms": 0.5, "formation_energy_eV_per_atom": -1.735, "structure_is_from": "the Materials Project"}], "energy_above_that_mixture_meV_per_atom": -19}, "structure": {"cell": {"a": 8.388, "c": 11.722}, "sites": [["Na", "18b", 0.0032, 0.3151, 0], ["P", "6a", 0, 0, 0.2862], ["O", "18b", 0.0037, 0.1765, 0.8254], ["S", "6a", 0, 0, 0.1075]], "relaxed_in": "r²SCAN", "before_relaxation": {"source": "a calculated one from the Materials Project", "space_group": "R3c", "cell": {"a": 8.512, "c": 11.855}, "sites": [["Na", "18b", 0.0024, 0.313, 0], ["P", "6a", 0, 0, 0.2851], ["O", "18b", 0.0036, 0.1756, 0.8245], ["S", "6a", 0, 0, 0.1078]]}}, "notes_on_the_results": {"notes": ["Through its 4 O and 2 S, Na shares edges with 6 Na and 2 P, and corners with 10 Na (Na–O/S–Na 103 to 175°) and 2 P. Through its 3 O and 1 S, P shares edges with 6 Na, and corners with 6 Na.", "No moments survive from a start with parallel spins.", "The band gap is direct, at Γ. The valence bands are as high at a point near k = (0.17, 0.17, 0), to within 0.01 eV. Here k is in the reciprocal axes of the conventional cell."]}, "run_times": {"relaxation_and_ground_state": ["The learned potential PET-MAD, first guess at the structure, which DFT may not use (16 atoms): 11 s on 4 vCPUs (Intel Xeon).", "r²SCAN single point, 2 runs (16 atoms): 14 s (175 k-points) and 17 s (50 k-points, spin-polarised) on 4 vCPUs (Intel Xeon).", "r²SCAN relaxation (16 atoms, 50 k-points, 6 steps): 14 s on 4 vCPUs (Intel Xeon).", "r²SCAN single point with band energies, 2 runs (16 atoms, 50 k-points): 13 s (bands at 14 k-points) and 20 s (bands at 36 k-points) on 4 vCPUs (Intel Xeon).", "Together these used 5.9 vCPU-minutes."]}}